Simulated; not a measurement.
{"formula": "Li2MoO3(TeO3)", "space_group": "P2_1/c", "property": "the gap in a hybrid made for molecules, with unscreened exchange at long range", "method": {"name": "a long-range corrected hybrid, starting from the crystal as relaxed in r²SCAN", "program": "dft", "settings": {"hybrid": "LC-wPBE"}, "run_in": "LC-ωPBE", "as_run": ["The DFT code calculated the crystal as relaxed in r²SCAN, with no atom moved, in LC-ωPBE, which has no exact exchange at short range and 100% at long range, on PBE."], "in_general": "CAM-B3LYP (Yanai et al., 2004) and LC-ωPBE (Vydrov and Scuseria, 2006) lack a crystal's screening. Spin–orbit coupling and zero-point motion are left out. Allowing for those, in our tests CAM-B3LYP's gaps were 1 to 3 eV too wide in semiconductors and main-group oxides, and LC-ωPBE's 4 to 5, reaching 5 and 7 with partly filled d shells. CAM-B3LYP was within about 1 eV in alkali halides and alkaline-earth fluorides. The DFT code gives the levels and the moments. Our own scripts find the band edges, taking levels between the k-mesh's points from a like hybrid of shorter range."}, "notes": ["The DFT code calculated the crystal as relaxed in r²SCAN, with no atom moved, in LC-ωPBE, which has no exact exchange at short range and 100% at long range, on PBE."], "values": {"band_gap_by_LC-ωPBE_in_eV": 9.53}, "structure": {"cell": {"a": 5.378, "b": 13.071, "c": 8.437, "beta": 124.49}, "sites": [["Li", "4e", 0.0335, 0.0685, 0.2348], ["Li", "4e", 0.2606, 0.1458, 0.0169], ["Mo", "4e", 0.4736, 0.0892, 0.7545], ["Te", "4e", 0.1845, 0.7081, 0.9351], ["O", "4e", 0.1661, 0.055, 0.7675], ["O", "4e", 0.1943, 0.691, 0.71], ["O", "4e", 0.2179, 0.2495, 0.6908], ["O", "4e", 0.3025, 0.0209, 0.1627], ["O", "4e", 0.3107, 0.091, 0.5078], ["O", "4e", 0.3329, 0.6553, 0.4652]], "relaxed_in": "r²SCAN", "starting_structure": "a measured one from the Crystallography Open Database"}, "notes_on_the_results": {"notes": ["Band gap (LC-ωPBE): 9.53 eV, indirect, from Γ to a point near k = (0.07, 0.06, 0.43). The least direct gap is 9.65 eV, at Γ. r²SCAN's own gap is 3.36 eV, and its least direct gap is 3.46 eV. Here k is in the reciprocal axes of the conventional cell."]}, "run_times": {"this_calculation": ["LC-ωPBE single point (40 atoms, 12 k-points): 4.1 min on 16 vCPUs (Intel Xeon).", "The DFT code, double-range-separated hybrid single point with band energies (40 atoms, 12 k-points, bands at 7 k-points): 8.0 min on 16 vCPUs (Intel Xeon).", "Together these used 3.2 vCPU-hours."]}}